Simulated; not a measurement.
{"formula": "Sc8RhGa2", "space_group": "C2/m", "property": "magnetic moments under pressure", "method": {"name": "r²SCAN, from cells of slightly less and more volume with the shape and atoms relaxed, at 0 K", "program": "dft", "known_error": "In our tests of r²SCAN on three strongly magnetic metals, the net moment's fall with pressure was within 12% of the measured one in two of them, but three times too small in YFe₂, and in 29 crystals whose d ln m/d ln V was 1 or more, another meta-GGA found no magnetic order in half, and typically differed by a factor of two in the rest."}, "notes": ["The remaining notes are on the crystal's structure and ground state.", "r²SCAN can give a metal moments that are too large, or that the real one lacks, and can choose the wrong order."], "structure": {"cell": {"a": 16.1, "b": 4.732, "c": 6.692, "beta": 114.56}, "sites": [["Sc", "4i", 0.0941, 0, 0.4333], ["Sc", "4i", 0.1619, 0, 0.9478], ["Sc", "4i", 0.3039, 0, 0.7133], ["Sc", "4i", 0.4808, 0, 0.2109], ["Rh", "2a", 0, 0, 0], ["Ga", "4i", 0.3271, 0, 0.3235]], "relaxed_in": "r²SCAN", "starting_structure": "a calculated one from the Alexandria database"}, "values": {"log_moment_slope_with_log_volume": 0.98, "hydrostatic_bulk_modulus_GPa": 73.1}, "ground_state": {"method": "r²SCAN", "program": "dft", "energy_above_hull_meV_per_atom": 68, "magnetic_order": "antiferromagnetic"}, "notes_on_the_results": {"notes": ["With 2% less and more volume (steps of 0.02 in ln V), and the shape and atoms relaxed, in the same magnetic order, the pressure changes by +1.51 and −1.41 GPa, which is a bulk modulus of 73.1 GPa. Each 1% of volume changes a by 0.37%, b by 0.18% and c by 0.49%, and the angles too.", "The integral of the spin density's size, which is 0.35 μB per atom, changes by −2.09% when squeezed and by +1.85% when stretched, so d ln m/d ln V is 0.98."]}, "run_times": {"this_property": ["r²SCAN relaxation in a fixed cell, 9 runs (22 atoms, 192 k-points, spin-polarised): from 99 s (1 step) to 5.2 min (3 steps) on 16 vCPUs, summing to 34 min."]}}